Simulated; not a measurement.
{"formula": "Sc4InAl3", "space_group": "Pmma", "property": "relaxed structure and formation energy", "method": {"name": "r²SCAN", "program": "dft", "known_error": "On alloys and other crystals with few anions or none in our tests, it missed measured formation enthalpies by 0.05 eV per atom and volumes by 1.5% on average. Its competing phases and elements may have used any of our builds. Put on one zero, their energies agreed within 0.13 meV per atom in nine of ten, but about one magnetic run in fifty ended in another state."}, "notes": ["DFT took every step of the relaxation. No distortion of lower symmetry was looked for, except any that an order of spins or orbitals brings, so the crystal may be unstable against one.", "The hull is built from a list of measured and predicted phases of these elements, in the same method. Most of those were relaxed by a learned potential and then loosely by DFT, which in a few left the potential's cell as it was.", "In our tests the cohesive energies of 22 transition metals missed by 0.4 eV per atom on average, and a compound carries its elements' errors in proportion.", "The states at the Fermi level are averaged over about 0.1 eV.", "A label such as Sc1 counts that element's sites, in the structure's order.", "The formation energy is relative to hcp Sc (ferromagnetic in r²SCAN, unlike the real metal; the moments lower that metal by about 40 meV per Sc atom), tetragonal In and fcc Al."], "caution": "Some of these results are doubtful; see the notes after them.", "values": {"formation_energy_eV_per_atom": -0.47, "energy_above_hull_meV_per_atom": 28, "cohesive_energy_eV_per_atom": 4.13, "band_gap_eV": 0.0, "states_at_fermi_level_per_eV_per_atom": 0.45, "unenhanced_sommerfeld_coefficient_mJ_per_K2_per_mol_of_atoms": 1.07, "density_g_per_cm3": 3.89, "volume_Å3_per_atom": 20.04, "magnetic_order": "antiferromagnetic", "kind_of_order_is_decided_in_this_method": true, "net_moment_μB_per_formula_unit": 0.0, "dimensions_of_bonding": 3, "is_polar": false, "nearest_neighbours_Å": {"Sc–Al": 2.94, "Sc–In": 3.02}, "neighbours": {"Sc1": "6 Al (4 at 3.00 and 2 at 3.03 Å), 2 In at 3.04 Å and 4 Sc (1 at 3.07, 2 at 3.14 and 1 at 3.20 Å) [cuboctahedron]", "Sc2": "6 Al at 2.94 to 3.07 Å, 2 In at 3.02 Å and 4 Sc (1 at 3.07, 2 at 3.14 and 1 at 3.19 Å) [anticuboctahedron]", "In": "8 Sc (4 at 3.02 and 4 at 3.04 Å) and 4 Al (2 at 3.12 and 2 at 3.13 Å) [cuboctahedron]", "Al1": "8 Sc (4 at 2.99 and 4 at 3.00 Å), 2 Al at 3.09 Å and 2 In at 3.13 Å [cuboctahedron]", "Al2": "8 Sc (2 at 3.01, 4 at 3.03 and 2 at 3.06 Å), 2 In at 3.12 Å and 2 Al at 3.13 Å [anticuboctahedron]", "Al3": "8 Sc (2 at 2.94, 4 at 3.00 and 2 at 3.07 Å) and 4 Al (2 at 3.09 and 2 at 3.13 Å) [anticuboctahedron]"}, "lowest_mixture_of_other_formulas": [{"formula": "ScAl", "space_group": "Pbam", "share_of_atoms": 0.75, "formation_energy_eV_per_atom": -0.479, "structure_is_from": "OQMD"}, {"formula": "ScIn", "space_group": "P4/mmm", "share_of_atoms": 0.25, "formation_energy_eV_per_atom": -0.556, "structure_is_from": "the Materials Project"}], "energy_above_that_mixture_meV_per_atom": 28}, "structure": {"cell": {"a": 9.908, "b": 6.269, "c": 5.163}, "sites": [["Sc", "4g", 0, 0.2554, 0], ["Sc", "4k", 0.25, 0.2548, 0.3736], ["In", "2c", 0, 0, 0.5], ["Al", "2d", 0, 0.5, 0.5], ["Al", "2e", 0.25, 0, 0.8678], ["Al", "2f", 0.25, 0.5, 0.8593]], "relaxed_in": "r²SCAN", "before_relaxation": {"source": "a calculated one from the Alexandria database", "space_group": "Pmma", "cell": {"a": 9.874, "b": 6.377, "c": 5.122}, "sites": [["Sc", "4g", 0, 0.2562, 0], ["Sc", "4k", 0.25, 0.2556, 0.3835], ["In", "2c", 0, 0, 0.5], ["Al", "2d", 0, 0.5, 0.5], ["Al", "2e", 0.25, 0, 0.8786], ["Al", "2f", 0.25, 0.5, 0.8696]]}}, "notes_on_the_results": {"notes": ["Started from a learned potential's guess instead, DFT relaxes the crystal into another form, which isn't clearly lower.", "Another structure of this formula, one from Alexandria in space group P4/mmm, lies 7 meV per atom above the crystal.", "DFT often gives a metal weak moments that the real one lacks, so this one's may not be real."]}, "run_times": {"relaxation_and_ground_state": ["The learned potential PET-MAD, first guess at the structure, which DFT may not use (16 atoms): 13 s on 4 vCPUs (AMD EPYC).", "r²SCAN single point, 4 runs (16 atoms): from 11 s (108 k-points, light settings) to 20 s (36 k-points, spin-polarised) on 4 vCPUs (AMD EPYC), summing to 62 s.", "r²SCAN single point, 36 runs: from 7 s (16 atoms, 126 k-points, spin-polarised, light settings) to 1.9 min (32 atoms, 144 k-points, spin-polarised) on 16 vCPUs, summing to 26 min.", "r²SCAN relaxation, 5 runs: from 14 s (16 atoms, 48 k-points, spin-polarised, 4 steps) to 2.6 min (32 atoms, 144 k-points, spin-polarised, 4 steps) on 16 vCPUs (AMD EPYC), summing to 4.4 min.", "r²SCAN single point with band energies (16 atoms, 288 k-points, bands at 209 k-points, spin-polarised): 51 s on 16 vCPUs (AMD EPYC).", "Together these used 8.4 vCPU-hours."]}}